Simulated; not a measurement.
{"formula": "Tl2PbPuBr8", "space_group": "P2/m", "property": "effective masses", "method": {"name": "r²SCAN+rVV10 without spin–orbit coupling or phonons, as the bare bands' conductivity masses, averaged over each edge's carriers at 300 K", "program": "The DFT code and BoltzTraP2 26.3.1", "known_error": "We have no test on magnets or on bands as narrow as its electrons', whose masses depend strongly on the functional, and whose real carriers often hop as small polarons."}, "notes": ["A carrier's mass is the harmonic mean over directions.", "The distance to the next band is the least at one k-point, among the states within 0.1 eV of the edge.", "The moments are held in their order, which a real crystal may have lost at 300 K. Another order, even of nearly the same energy, can halve or double a heavy mass.", "Values are capped at 50 mₑ. A heavier mass is only rough, and the interpolation's noise can make it far too light.", "In reality an actinide's 5f bands are much changed by spin–orbit coupling and by correlation, which are left out, so the figures for any edge that is made of them are only a rough guide.", "The remaining notes are on the crystal's structure and ground state.", "A partly filled 5f shell has several states in r²SCAN, and a calculation can end in one that is up to 0.1 eV per atom above the lowest, with another gap and another ranking of the magnetic orders.", "r²SCAN puts the filled 5f levels of plutonium too high and the empty ones too low, so the real gap may be much wider than r²SCAN's, as it was by 1.5 to 2 eV in our tests of three dioxides.", "The ground state's two gaps alone don't show whether spin–orbit coupling has inverted the bands.", "r²SCAN+rVV10 can choose the wrong magnetic order, or give one to a crystal that really has none."], "caution": "Some of these results are doubtful; see the notes after them.", "structure": {"cell": {"a": 6.537, "b": 8.699, "c": 7.858, "beta": 89.62}, "sites": [["Tl", "2i", 0, 0.2519, 0], ["Pb", "1g", 0.5, 0, 0.5], ["Pu", "1h", 0.5, 0.5, 0.5], ["Br", "2m", 0.2551, 0, 0.1835], ["Br", "2n", 0.308, 0.5, 0.1944], ["Br", "4o", 0.2434, 0.2713, 0.6288]], "relaxed_in": "r²SCAN+rVV10", "starting_structure": "a calculated one from the Alexandria database"}, "values": {"electron_mass_mₑ": "over 50", "electron_masses_by_direction_mₑ": {"along c": 36, "along b": "over 50", "along a": "over 50"}, "electron_density_of_states_mass_mₑ": 13, "effective_density_of_conduction_states_at_300_K_per_cm3": 1.2e+21, "distance_to_the_next_conduction_band_of_its_spin_eV": 0.23, "hole_mass_mₑ": 0.78, "hole_masses_by_direction_mₑ": {"at 14° from [101]": 0.48, "along b": 0.75, "at 24° from [10−1]": 2.3}, "hole_density_of_states_mass_mₑ": 0.9, "effective_density_of_valence_states_at_300_K_per_cm3": 2.1e+19, "distance_to_the_next_valence_band_of_its_spin_eV": 0.16}, "ground_state": {"method": "r²SCAN+rVV10", "program": "dft", "energy_above_hull_meV_per_atom": 80, "magnetic_order": "antiferromagnetic"}, "notes_on_the_results": {"notes": ["Electrons: 35.8 mₑ along c, 750 along b and 760 along a, with a harmonic mean of 98. Their density-of-states mass, with all bands and valleys, is 12.9 mₑ. At the edge's own wavevector, the next band of its spin lies 0.26 eV higher. Among the states within 0.1 eV of the edge, that vertical distance falls to about 0.23 eV.", "The gap of these bands, 0.19 eV, is well under HSE06's, 0.85, so their edges may be other states than the real ones, or have other shapes.", "The magnetic cell is twice as large as the crystal's primitive cell. That folds the bands, so the next band can be the same one, brought from another wavevector.", "The remaining notes are on the crystal's structure and ground state.", "The ground state's moments on plutonium are the spins alone, without the orbital moments that spin–orbit coupling brings. The real moments on plutonium, and their order, may be quite different, or they may vanish."]}, "run_times": {"this_property": ["r²SCAN+rVV10 single point with band energies, 6 runs (24 atoms, 54 k-points, spin-polarised): from 2.5 min (bands at 24 k-points) to 15 min (bands at 166 k-points) on 16 vCPUs, summing to 66 min.", "BoltzTraP2, band interpolation and Boltzmann transport (24 atoms, 14 bands, 408 irreducible k-points): 3 s on 4 vCPUs (AMD EPYC).", "Together these used 18 vCPU-hours."]}}